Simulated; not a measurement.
{"formula": "Cs3Tm3PaS8", "space_group": "R-3m", "property": "band gap", "method": {"name": "HSE06, without phonons or spin–orbit coupling", "program": "our DFT code", "known_error": "We have no test on such magnets, and in our tests on four magnetic dioxides of actinides HSE06 missed the measured gap by 0.3 eV on average."}, "notes": ["Whether the gap is direct is judged in the zone of the magnetic cell, which is twice as large as the crystal's primitive cell and folds its bands.", "Real 4f levels can lie within the gap, and absorb light below it.", "Spin–orbit coupling, which is left out, splits a partly filled f shell, and may change this gap markedly.", "The remaining notes are on the crystal's structure and ground state.", "Few compounds of Pa have been made, so a missing competing phase is likelier than usual.", "Tm is calculated as trivalent, with its 4f electrons held in the core, so their moment and levels are left out. Its PAW file is pslibrary's, regenerated with an added f projector that was set by agreement with VASP.", "Tm's empty 4f level may really lie below the conduction band, and narrow the gap.", "A partly filled 5f shell has several states in r²SCAN, and a calculation can end in one that is up to 0.1 eV per atom above the lowest, with another gap and another ranking of the magnetic orders.", "r²SCAN puts the filled 5f levels of protactinium too high and the empty ones too low, so the real gap may be much wider than r²SCAN's.", "The ground state's values with spin–orbit coupling are our DFT code's without it, plus the changes that VASP finds in r²SCAN, since our DFT code can't add it with our PAW files that hold 4f electrons in the core.", "r²SCAN+rVV10 can choose the wrong magnetic order, or give one to a crystal that really has none."], "caution": "The crystal's structure or ground state is in some doubt; see the notes after the results.", "values": {"band_gap_eV": 1.72, "gap_type": "direct", "least_direct_gap_eV": 1.72, "band_gap_with_spin_orbit_eV": null}, "structure": {"cell": {"a": 7.969, "c": 24.347}, "sites": [["Cs", "9d", 0.5, 0, 0.5], ["Tm", "9e", 0.5, 0, 0], ["Pa", "3a", 0, 0, 0], ["S", "6c", 0, 0, 0.2741], ["S", "18h", 0.1652, 0.8348, 0.6068]], "relaxed_in": "r²SCAN+rVV10", "starting_structure": "a calculated one from the Alexandria database"}, "ground_state": {"method": "r²SCAN+rVV10", "program": "our DFT code", "energy_above_hull_meV_per_atom": 2, "band_gap_eV": 0.43, "band_gap_with_spin_orbit_eV": 0.34, "magnetic_order_without_4f_moments": "antiferromagnetic", "kind_of_order_is_decided_in_this_method": false}, "notes_on_the_results": {"notes": ["HSE06 with spin–orbit coupling isn't set up here for magnets. The change that the coupling makes in VASP's r²SCAN would leave a gap of 1.64 eV, but what it does to this partly filled shell there needn't hold in HSE06.", "The remaining notes are on the crystal's structure and ground state.", "The ground state's moments on protactinium are the spins alone, without the orbital moments that spin–orbit coupling brings. The real moments on protactinium, and their order, may be quite different, or they may vanish.", "The magnetic order is undecided, since the lowest states are too close to rank with confidence. The spins lie 8.0 Å or more apart and hardly couple, so they would be paramagnetic at all but the lowest temperatures.", "The gap depends on the order: in r²SCAN+rVV10 and on the same k-points, another state, with a net moment of 1.0 μB per formula unit, has a gap that is 0.06 eV narrower.", "The ground state's band edges weren't searched for again with spin–orbit coupling, so its gap with that may be too wide."]}, "run_times": {"this_property": ["Our DFT code, HSE06 single point with band energies, 2 runs (30 atoms, 8 k-points, bands at 5 k-points, spin-polarised): 12 to 13 min each on 32 vCPUs (Intel Xeon).", "Our DFT code, PBEsol+U single point, 2 runs (30 atoms, 4 k-points, spin-polarised): 38 to 72 s each on 4 vCPUs (Intel Xeon).", "Our DFT code, PBEsol+U search for the lowest filling of the orbitals (30 atoms, 4 k-points, spin-polarised, light settings): 50 s on 4 vCPUs (Intel Xeon).", "Together these used 14 vCPU-hours."]}}